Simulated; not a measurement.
{"formula": "GaSi3C3N", "space_group": "Pm", "property": "surface energy and band edges", "of": {"face": "(1 0 -1)", "terminations": ["half a plane of Ga, with C at 0.51 Å beneath it as cut", "half a plane of Ga, with C at 0.78 Å beneath it as cut"]}, "method": {"name": "r²SCAN on a slab", "program": "dft"}, "notes": ["The cut leaves half of one plane on each side, and a face that ends in a whole plane can have very different values.", "The cut breaks 8.8 Si–C (1.88 to 1.89 Å), 4.4 Ga–C (1.99 to 2.01 Å) and 4.4 Ga–N (1.99 Å) bonds per nm², for the two new faces together.", "The slab's two sides differ, so its energy and stress are their means, and any pair of numbers is in the order of the terminations.", "The slab is bare and stoichiometric. A learned potential (PET-OMat) chose its cut.", "The remaining notes are on the crystal's structure and ground state.", "The gap in r²SCAN is typically 20 to 30% too narrow, by our tests."], "caution": "Some of these results are doubtful; see the notes after them.", "values": {"mean_surface_energy_J_per_m2": null, "ionisation_energy_eV": null, "electron_affinity_eV": null}, "structure": {"cell": {"a": 5.072, "b": 3.092, "c": 5.364, "beta": 90.24}, "sites": [["Ga", "1a", 0, 0, 0], ["Si", "1a", 0.4933, 0, 0.6675], ["Si", "1b", 0.5005, 0.5, 0.1738], ["Si", "1b", 0.9893, 0.5, 0.5014], ["C", "1a", 0.3956, 0, 0.0061], ["C", "1a", 0.8629, 0, 0.652], ["C", "1b", 0.3637, 0.5, 0.5009], ["N", "1b", 0.8582, 0.5, 0.1903]], "relaxed_in": "r²SCAN", "starting_structure": "a calculated one from the Alexandria database", "slab": {"atoms": 80, "thickness_A": 18.5, "surface_cell": {"a": 6.18, "b": 7.37, "gamma": 90.0}}}, "ground_state": {"method": "r²SCAN", "program": "dft", "energy_above_hull_meV_per_atom": 43, "magnetic_order": "none"}, "notes_on_the_results": {"notes": ["As cut, the slab has an electric field inside, from a polar cut or from charge that passes between its sides, and it wasn't relaxed. Another termination of this face needn't have one. Such a field tilts a slab's levels, and makes its energy depend on its thickness. So its figures are unreliable, and none is given as a value."], "on_the_method": {"known_error": "None applies, since it gives no value."}}, "run_times": {"this_property": ["The learned potential PET-OMat, first guess at the structure, which DFT may not use (8 atoms): 9 s on 4 vCPUs (AMD EPYC).", "The learned potential PET-OMat, screening and relaxations of candidate slabs, 6 runs (at most 128 atoms): from 41 s (1 face) to 7.3 min (13 faces) on 16 vCPUs, summing to 13 min.", "r²SCAN single point, 10 runs: from 7 s (8 atoms, 147 k-points) to 95 s (32 atoms, 28 k-points, cell with vacuum) on 4 vCPUs (Intel Xeon), summing to 5.8 min.", "r²SCAN single point, 19 runs: from 15 s (24 atoms, 144 k-points, cell with vacuum) to 2.5 min (80 atoms, 72 k-points, cell with vacuum) on 16 vCPUs, summing to 17 min.", "r²SCAN relaxation in a fixed cell, 3 runs (cell with vacuum): from 15 s (24 atoms, 18 k-points, 8 steps) to 60 s (40 atoms, 60 k-points, 6 steps) on 16 vCPUs (Intel Xeon), summing to 1.7 min.", "HSE06 single point with band energies (8 atoms, 72 k-points, bands at 4 k-points): 7 s on 16 vCPUs (AMD EPYC).", "r²SCAN single point with band energies, 2 runs (8 atoms, bands at 1 k-point): 14 s (72 k-points) and 15 s (105 k-points) on 4 vCPUs (Intel Xeon).", "HSE06 single point (24 atoms, 21 k-points, cell with vacuum): 58 s on 16 vCPUs (Intel Xeon).", "Together these used 9.1 vCPU-hours.", "These runs were for 7 cuts of its faces together."]}}